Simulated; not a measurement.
{"formula": "Li2S·5H2O", "space_group": "Cmcm", "property": "relaxed structure and formation energy", "method": {"name": "r²SCAN+rVV10", "program": "dft", "known_error": "On layered crystals in our tests, it missed measured formation enthalpies by 0.08 eV per atom and volumes by 1.9% on average. Its competing phases and elements may have used any of our builds. Put on one zero, their energies agreed within 0.13 meV per atom in nine of ten, but about one magnetic run in fifty ended in another state."}, "notes": ["A learned potential took the relaxation's first steps, and DFT finished it. No distortion of lower symmetry was looked for, except any that an order of spins or orbitals brings, so the crystal may be unstable against one.", "The hull is built from a list of measured and predicted phases of these elements, in the same method. Most of those were relaxed by a learned potential and then loosely by DFT, which in a few left the potential's cell as it was.", "The formation energy leaves out zero-point energy, which matters with so much hydrogen.", "A label such as Li1 counts that element's sites, in the structure's order.", "Our list of phases has no other structure of this formula, so none was compared.", "The gap in r²SCAN+rVV10 is typically 20 to 30% too narrow, by our tests."], "structure": {"cell": {"a": 6.028, "b": 11.544, "c": 8.246}, "sites": [["Li", "4a", 0, 0, 0], ["Li", "4c", 0, 0.4434, 0.25], ["O", "4c", 0, 0.0767, 0.25], ["O", "16h", 0.2426, 0.391, 0.0801], ["H", "8g", 0.1316, 0.1264, 0.25], ["H", "16h", 0.1723, 0.3664, 0.5221], ["H", "16h", 0.1844, 0.1785, 0.6241], ["S", "4c", 0, 0.6782, 0.25]], "relaxed_in": "r²SCAN+rVV10", "before_relaxation": {"source": "a guess, made by putting other elements into another crystal's structure, and relaxing or resizing it with learned potentials", "space_group": "Cmcm", "cell": {"a": 6.054, "b": 11.814, "c": 8.229}, "sites": [["Li", "4a", 0, 0, 0], ["Li", "4c", 0, 0.4437, 0.25], ["O", "4c", 0, 0.0772, 0.25], ["O", "16h", 0.2435, 0.3909, 0.079], ["H", "8g", 0.1306, 0.1259, 0.25], ["H", "16h", 0.1725, 0.3662, 0.5227], ["H", "16h", 0.1838, 0.1768, 0.6234], ["S", "4c", 0, 0.68, 0.25]]}}, "values": {"formation_energy_eV_per_atom": -1.161, "energy_above_hull_meV_per_atom": 0, "cohesive_energy_eV_per_atom": 3.6, "band_gap_eV": 4.54, "gap_is_direct": false, "least_direct_gap_eV": 4.55, "density_g_per_cm3": 1.57, "volume_Å3_per_atom": 7.97, "magnetic_order": "none", "dimensions_of_bonding": 2, "is_polar": false, "nearest_neighbours_Å": {"O–H": 0.98, "Li–O": 2.1, "H–S": 2.21}, "neighbours": {"Li1": "6 O (4 at 2.10 and 2 at 2.24 Å) [LiO₆ octahedron, angles 85 to 95°]", "Li2": "4 O at 2.11 Å and 1 S at 2.71 Å [LiO₄S square pyramid]", "O1 and O2": "2 H at 0.98 to 0.99 Å (106 to 108° apart) and 2 Li at 2.10 to 2.24 Å (Li–O–Li 123 to 134°)", "H1": "1 O at 0.98 Å, facing 1 S at 2.30 Å (O–H···S 159°)", "H2 and H3": "1 O at 0.98 to 0.99 Å, facing 1 S at 2.21 to 2.25 Å (O–H···S 172 to 176°)", "S": "10 H (4 at 2.21, 4 at 2.25 and 2 at 2.30 Å) (bonded to other atoms) and 1 Li at 2.71 Å"}, "shortest_distances_of_other_pairs_Å": {"Li–Li": 3.71}, "lowest_mixture_of_other_formulas": [{"formula": "H2O", "space_group": "R-3", "share_of_atoms": 0.333, "formation_energy_eV_per_atom": -1.067, "structure_is_from": "the Materials Project"}, {"formula": "LiOH·H2O", "space_group": "C2/m", "share_of_atoms": 0.333, "formation_energy_eV_per_atom": -1.388, "structure_is_from": "the Materials Project"}, {"formula": "LiSH·H2O", "space_group": "Cmc2_1", "share_of_atoms": 0.333, "formation_energy_eV_per_atom": -0.982, "structure_is_from": "our own calculations"}], "energy_above_that_mixture_meV_per_atom": -15}, "notes_on_the_results": {"notes": ["Through its 6 O, Li1 shares corners with 6 Li (Li–O–Li 123 to 134°). Through its 4 O and 1 S, Li2 shares corners with 4 Li (Li–O–Li 123°).", "The strongest bonds, judged by their lengths, form layers, and the shortest contact between those is H–S at 2.25 Å. Between atoms other than H it is O–S at 3.23 Å.", "The formation energy is relative to bcc Li, O₂ molecules, H₂ molecules and orthorhombic S₈.", "The relaxed crystal is itself among the listed phases, one built by analogy with a form of Na₂O₅H₁₀S.", "No moments survive from a start with parallel spins.", "The band gap is indirect, from the zone-boundary point k = (0, 1, 0) to Γ. The least direct gap lies at Γ. Here k is in the reciprocal axes of the conventional cell."]}, "run_times": {"relaxation_and_ground_state": ["The learned potential PET-MAD, first guess at the structure, which DFT may not use (36 atoms): 12 s on 4 vCPUs (Intel Xeon).", "r²SCAN+rVV10 single point (36 atoms, 45 k-points, spin-polarised): 8 s on 16 vCPUs (Intel Xeon).", "r²SCAN+rVV10 relaxation, 2 runs (36 atoms): 5 s (45 k-points, 8 steps) and 7 s (144 k-points, 2 steps) on 16 vCPUs (AMD EPYC).", "r²SCAN+rVV10 single point with band energies, 3 runs (36 atoms, 45 k-points): from 3 s (bands at 21 k-points) to 6 s (bands at 13 k-points) on 16 vCPUs, summing to 15 s.", "Together these used 10 vCPU-minutes."]}}